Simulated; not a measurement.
{"formula": "BaNi", "space_group": "Cmcm", "property": "electric field gradients and quadrupole couplings", "method": {"name": "r²SCAN", "program": "our DFT code", "known_error": "In our tests on 74 crystals, none a known magnet or with a U, 83 quadrupole couplings lay typically 10% from the measured ones, but small ones can be far off, and in four salts with nearly degenerate d orbitals Fe's Mössbauer splittings were mostly 1.6 to 3 times too large."}, "notes": ["The gradients are for atoms at rest. Vzz is the tensor's principal value of largest size. A coupling is the size of eQVzz/h, for the isotope's tabulated quadrupole moment Q (Stone, IAEA, INDC(NDS)-0833, 2021).", "The gradient at Ni is less sure than the known error says. In our repeats of gradients over 0.3 × 10²¹ V/m² that passed our other checks, our DFT code's and VASP's sizes differed by over a quarter at 17 of 48 sites of Ni and 12 of 44 of Ir, against 4% of all others.", "The gradients are those of the magnetic state, whose order, uneven filling of the orbitals or slight distortion can give a site a gradient or an asymmetry that the structure's symmetry forbids. Where it makes a site's atoms differ, the largest is given. An NQR line leaves out the hyperfine field of that order, which would split it."], "caution": "Some of these results are doubtful; see the notes after them.", "structure": {"cell": {"a": 4.357, "b": 14.395, "c": 4.27}, "sites": [["Ba", "4c", 0, 0.1215, 0.25], ["Ni", "4c", 0, 0.4744, 0.25]], "relaxed_in": "r²SCAN", "starting_structure": "a calculated one, made by putting other elements into a structure from the Materials Project or the Crystallography Open Database and relaxing it with the learned potential PET-OMat"}, "values": {"sites": {"Ba": {"Vzz_1e21_V_per_m2": -5.97, "asymmetry": 0.32, "Vzz_axis": "along a", "isotope": "137Ba", "quadrupole_coupling_size_MHz": 34.0, "highest_NQR_line_MHz": 17.3}, "Ni": {"Vzz_1e21_V_per_m2": -1.5, "asymmetry": 0.66, "isotope": "61Ni", "quadrupole_coupling_size_MHz": 5.89, "highest_NQR_line_MHz": 3.15}}}, "ground_state": {"method": "r²SCAN", "program": "our DFT code", "energy_above_hull_meV_per_atom": 94, "magnetic_order": "antiferromagnetic", "kind_of_order_is_decided_in_this_method": false}, "notes_on_the_results": {"notes": ["At Ni, a coarser mesh of k-points may change the gradient by up to a quarter, or by 0.04 × 10²¹ V/m² where it is small.", "The remaining notes are on the crystal's structure and ground state.", "The crystal's relaxation moved far from the starting structure.", "Another structure of this formula, one from OQMD in space group P6_3/mmc, lies 60 meV per atom below the crystal.", "The magnetic order is undecided, since the lowest states are too close to rank with confidence. DFT often gives a metal weak moments that the real one lacks, so this one's may not be real."]}, "run_times": {"this_property": ["Our DFT code, r²SCAN single point with electric field gradients, 2 runs (8 atoms, spin-polarised): 22 s (726 k-points) and 67 s (1,456 k-points) on 16 vCPUs."]}}